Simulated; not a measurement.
{"formula": "ZrNi4Pt", "space_group": "F-43m", "property": "magnetic moments under pressure", "method": {"name": "r²SCAN, from cells of slightly less and more volume with the shape and atoms relaxed, at 0 K", "program": "dft", "known_error": "In our tests of r²SCAN on three strongly magnetic metals, the net moment's fall with pressure was within 12% of the measured one in two of them, but three times too small in YFe₂, and in 29 crystals whose d ln m/d ln V was 1 or more, another meta-GGA found no magnetic order in half, and typically differed by a factor of two in the rest."}, "notes": ["The values leave out spin–orbit coupling."], "caution": "The crystal's structure or ground state is in some doubt; see the notes after the results.", "structure": {"cell": {"a": 6.733}, "sites": [["Zr", "4a", 0, 0, 0], ["Ni", "16e", 0.6239, 0.6239, 0.6239], ["Pt", "4c", 0.25, 0.25, 0.25]], "relaxed_in": "r²SCAN", "starting_structure": "a calculated one from the Open Quantum Materials Database"}, "values": {"log_moment_slope_with_log_volume": 1.99, "hydrostatic_bulk_modulus_GPa": 216}, "ground_state": {"method": "r²SCAN", "program": "dft", "energy_above_hull_meV_per_atom": 0, "magnetic_order": "ferromagnetic"}, "notes_on_the_results": {"notes": ["With 2% less and more volume (steps of 0.02 in ln V), and the shape and atoms relaxed, in the same magnetic order, the pressure changes by +4.52 and −4.11 GPa, which is a bulk modulus of 216 GPa.", "The integral of the spin density's size, which is 0.33 μB per atom, changes by −3.98% when squeezed and by +3.97% when stretched, so d ln m/d ln V is 1.99. The net moment changes by −0.038 and +0.036 μB per formula unit.", "The remaining notes are on the crystal's structure and ground state.", "DFT often gives a metal weak moments that the real one lacks, so this one's may not be real."]}, "run_times": {"this_property": ["r²SCAN relaxation in a fixed cell, 3 runs (6 atoms, 11×11×11 k-mesh, spin-polarised): from 9 s (1 step) to 12 s (3 steps) on 16 vCPUs (AMD EPYC), summing to 32 s."]}}